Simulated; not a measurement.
{"formula": "Ta5Mo2", "space_group": "C2/m", "property": "electric field gradients and quadrupole couplings", "method": {"name": "r²SCAN", "program": "dft", "known_error": "In our tests on 74 crystals, 83 quadrupole couplings of various elements lay typically 10% from the measured ones, and within 25% four times in five, though small ones can be far off."}, "notes": ["The gradients are for atoms at rest. Vzz is the tensor's principal value of largest size. A coupling is the size of eQVzz/h, for the isotope's tabulated quadrupole moment Q (Stone, IAEA, INDC(NDS)-0833, 2021). A site's number counts its element's sites in the structure's order.", "Spin–orbit coupling is left out, which can move the gradients at and beside Ta. In our tests it moved some heavy elements' by next to nothing, and Bi's in Bi₂Se₃ by over half."], "caution": "Some of these results are doubtful; see the notes after them.", "values": {"sites": {"Ta1": {"Vzz_1e21_V_per_m2": -4.0, "asymmetry": 0.18, "isotope": "181Ta", "quadrupole_coupling_size_MHz": 307, "highest_NQR_line_MHz": 65.5}, "Ta2": {"Vzz_1e21_V_per_m2": 4.44, "asymmetry": 0.2, "isotope": "181Ta", "quadrupole_coupling_size_MHz": 341, "highest_NQR_line_MHz": 72.7}, "Ta3": {"Vzz_1e21_V_per_m2": 1.09, "asymmetry": 0.16, "isotope": "181Ta", "quadrupole_coupling_size_MHz": 83.3, "highest_NQR_line_MHz": 17.8}, "Mo": {"Vzz_1e21_V_per_m2": 1.07, "asymmetry": 0.88, "Vzz_axis": "along a", "isotope": "95Mo", "quadrupole_coupling_size_MHz": 0.567, "highest_NQR_line_MHz": 0.153}}}, "structure": {"cell": {"a": 10.283, "b": 3.24, "c": 7.346, "beta": 98.94}, "sites": [["Ta", "2a", 0, 0, 0], ["Ta", "4i", 0.1419, 0, 0.4173], ["Ta", "4i", 0.4188, 0, 0.2862], ["Mo", "4i", 0.2866, 0, 0.8619]], "relaxed_in": "r²SCAN", "starting_structure": "a calculated one from the Alexandria database"}, "ground_state": {"method": "r²SCAN", "program": "dft", "energy_above_hull_meV_per_atom": 42, "magnetic_order": "none"}, "notes_on_the_results": {"notes": ["By Löwdin's projections, Mo's d orbitals hold 5.38 electrons, and dxy + dx²−y² − (dxz + dyz)/2 − dz² is −0.05, with z along the axis of Vzz. These counts move charge from anions to cations, so they compare only between sites with like neighbours, and to about 0.03 electron. A positive imbalance makes Vzz more positive, but uneven p orbitals, which aren't counted, often outweigh it.", "At Ta1, Ta2 and Ta3, a coarser mesh of k-points may change the gradient by up to a quarter, or by 0.04 × 10²¹ V/m² where it is small.", "Where the asymmetry is near 1, Vzz's sign and axis say little.", "The remaining notes are on the crystal's structure and ground state.", "The crystal lies 42 meV per atom above another structure of this formula, one from Alexandria in space group C2/m too but with its atoms arranged differently."]}, "run_times": {"this_property": ["r²SCAN single point with electric field gradients, 2 runs (7 atoms): 10 s (1,620 k-points) and 49 s (3,750 k-points) on 16 vCPUs.", "r²SCAN single point (7 atoms, 750 k-points): 18 s on 16 vCPUs (Intel Xeon).", "Together these used 21 vCPU-minutes."]}}